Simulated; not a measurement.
{"formula": "Ca3Ni3Si2", "space_group": "Pnma", "property": "vacancy", "of": {"defect": "Si vacancy", "site": ["Si", "4c", 0.1246, 0.25, 0.8909], "charge": 0}, "method": {"name": "r²SCAN supercell, relaxed in a fixed cell", "program": "dft", "known_error": "In 25 pure metals the vacancy's energy was 0.3 eV from the measured one on average and up to 1.1 eV off; no alloy or metallic compound was checked, and of magnetic compounds only two oxides, whose O vacancies were 0.3 and 0.9 eV too high."}, "notes": ["It is in a supercell of 96 atoms that repeats every 10.0 Å.", "In the compound the chemical potential of Si is at most its element's, and wherever it is lower, the vacancy costs less by as much.", "An element's sites are numbered in the order in which the structure lists them."], "values": {"formation_energy_with_its_atom_put_in_its_element_eV": 2.56, "the_same_with_no_atom_moved_eV": 2.91, "element_as": "Si (space group Fd-3m)", "change_of_net_moment_muB": null}, "structure": {"cell": {"a": 9.207, "b": 3.921, "c": 18.062}, "sites": [["Ca", "4c", 0.1078, 0.25, 0.0703], ["Ca", "4c", 0.1241, 0.25, 0.6833], ["Ca", "4c", 0.1437, 0.25, 0.4312], ["Ni", "4c", 0.3057, 0.25, 0.8076], ["Ni", "4c", 0.3747, 0.25, 0.3142], ["Ni", "4c", 0.4437, 0.25, 0.6926], ["Si", "4c", 0.1251, 0.25, 0.2502], ["Si", "4c", 0.1246, 0.25, 0.8909]], "relaxed_in": "r²SCAN", "starting_structure": "a measured one from the Crystallography Open Database"}, "ground_state": {"method": "r²SCAN", "program": "dft", "energy_above_hull_meV_per_atom": 0, "magnetic_order": "none"}, "notes_on_the_results": {"notes": ["Of the sites that DFT relaxed, the cheapest is Si2.", "Relaxing moves the nearest atoms: 4 Ni by between 0.19 Å inwards and 0.14 Å outwards. The only distance that shortens by 0.4 Å or more, to under 3.6 Å, is Ni–Ni, from 3.33 to 2.70 Å.", "It has a moment of 0.50 μB. A state with spin is lowest for the perfect supercell too, so its moment is unsure.", "Its cell has spin, and the perfect supercell too gains 0.33 eV by a weak, widely spread spin density, so it is set against that state. That gain is on the relaxation's coarser k-points, and either cell may have a lower pattern of spins, so it is rough. It doesn't show that the real crystal is magnetic. A learned potential (PET-OMat) gave DFT its first guess, and found no other low minimum by pushing the atoms around this vacancy. From the undistorted crystal, DFT reached the same energy. A further site was relaxed only with that potential, which puts Si1 higher, though it can misrank them."]}, "run_times": {"this_property": ["The learned potential PET-OMat, relaxations of a supercell with a vacancy (95 atoms, 2 defect positions): 57 s on 16 vCPUs (AMD EPYC).", "r²SCAN relaxation in a fixed cell, 5 runs (12 k-points): from 2.5 min (95 atoms, 4 steps) to 14 min (95 atoms, spin-polarised, 4 steps) on 16 vCPUs (AMD EPYC), summing to 34 min.", "r²SCAN single point, 6 runs: from 70 s (32 atoms, 270 k-points) to 31 min (95 atoms, 12 k-points, spin-polarised) on 16 vCPUs, summing to 1.7 h.", "r²SCAN single point (32 atoms, 36 k-points): 60 s on 4 vCPUs (AMD EPYC).", "r²SCAN single point (95 atoms, 90 k-points, spin-polarised): 54 min on 32 vCPUs (Intel Xeon).", "r²SCAN single point (96 atoms, 12 k-points, spin-polarised): 36 min on 16 vCPUs (Intel Xeon).", "r²SCAN single point (96 atoms, 12 k-points): 2.0 min on 4 vCPUs (Intel Xeon).", "Together these used 75 vCPU-hours.", "Its runs, timed or not, include those on the perfect crystal, but not any shared ones behind its element's energy."]}}